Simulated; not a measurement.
{"formula": "BaAg3", "space_group": "Pmmn", "property": "relaxed structure and formation energy", "method": {"name": "r²SCAN", "program": "dft", "known_error": "On alloys and other crystals with few anions or none in our tests, it missed measured formation enthalpies by 0.05 eV per atom and volumes by 1.5% on average. Its competing phases and elements may have used any of our builds. Put on one zero, their energies agreed within 0.13 meV per atom in nine of ten, but about one magnetic run in fifty ended in another state."}, "notes": ["A learned potential took the relaxation's first steps, and DFT finished it. No distortion of lower symmetry was looked for, except any that an order of spins or orbitals brings, so the crystal may be unstable against one.", "The hull is built from a list of measured and predicted phases of these elements, in the same method. Most of those were relaxed by a learned potential and then loosely by DFT, which in a few left the potential's cell as it was.", "In our tests the cohesive energies of 22 transition metals missed by 0.4 eV per atom on average, and a compound carries its elements' errors in proportion.", "The states at the Fermi level are averaged over about 0.1 eV.", "A label such as Ag1 counts that element's sites, in the structure's order.", "The formation energy is relative to bcc Ba and fcc Ag."], "caution": "Some of these results are doubtful; see the notes after them.", "values": {"formation_energy_eV_per_atom": -0.181, "energy_above_hull_meV_per_atom": 46, "cohesive_energy_eV_per_atom": 2.84, "band_gap_eV": 0.0, "states_at_fermi_level_per_eV_per_atom": 0.38, "unenhanced_sommerfeld_coefficient_mJ_per_K2_per_mol_of_atoms": 0.9, "density_g_per_cm3": 7.07, "volume_Å3_per_atom": 27.07, "magnetic_order": "none", "dimensions_of_bonding": 3, "is_polar": false, "nearest_neighbours_Å": {"Ag–Ag": 2.8, "Ba–Ag": 3.33}, "neighbours": {"Ba": "12 Ag at 3.33 to 3.88 Å", "Ag1": "6 Ag (4 at 2.80 and 2 at 2.84 Å) and 4 Ba (2 at 3.78 and 2 at 3.88 Å)", "Ag2": "6 Ag at 2.80 to 2.94 Å and 4 Ba (1 at 3.33, 1 at 3.51 and 2 at 3.56 Å)"}, "lowest_mixture_of_other_formulas": [{"formula": "BaAg2", "space_group": "P6/mmm", "share_of_atoms": 0.5, "formation_energy_eV_per_atom": -0.291, "structure_is_from": "the Materials Project"}, {"formula": "BaAg5", "space_group": "P6/mmm", "share_of_atoms": 0.5, "formation_energy_eV_per_atom": -0.164, "structure_is_from": "the Materials Project"}], "energy_above_that_mixture_meV_per_atom": 46}, "structure": {"origin_choice": 2, "cell": {"a": 4.752, "b": 7.378, "c": 6.177}, "sites": [["Ba", "2a", 0.25, 0.25, 0.1397], ["Ag", "2b", 0.25, 0.75, 0.3367], ["Ag", "4e", 0.25, 0.0508, 0.6243]], "relaxed_in": "r²SCAN", "before_relaxation": {"source": "a calculated one from the Alexandria database", "space_group": "Pmmn", "origin_choice": 2, "cell": {"a": 4.845, "b": 7.287, "c": 6.286}, "sites": [["Ba", "2a", 0.25, 0.25, 0.1355], ["Ag", "2b", 0.25, 0.75, 0.3222], ["Ag", "4e", 0.25, 0.0486, 0.6236]]}}, "notes_on_the_results": {"notes": ["Another structure of this formula, one from Alexandria in space group R-3m, lies 18 meV per atom below the crystal. That structure has a formation energy of −0.199 eV per atom and 27.4 Å³ per atom, and is listed with 4 atoms in its primitive cell. On its own mesh of k-points, that structure's gap is zero in r²SCAN.", "The BaAg₂ in the mixture lies 7 meV per atom below a measured form, which is in space group Imma (COD 2009180).", "No lower state came from starting with parallel spins."]}, "run_times": {"relaxation_and_ground_state": ["The learned potential PET-MAD, first guess at the structure, which DFT may not use (8 atoms): 14 s on 4 vCPUs (Intel Xeon).", "r²SCAN single point, 5 runs (8 atoms): from 8 s (48 k-points, spin-polarised) to 22 s (144 k-points, spin-polarised, light settings) on 4 vCPUs, summing to 76 s.", "r²SCAN relaxation (8 atoms, 200 k-points, 5 steps): 9 s on 16 vCPUs (AMD EPYC).", "r²SCAN single point with band energies (8 atoms, 192 k-points, bands at 206 k-points): 23 s on 16 vCPUs (Intel Xeon).", "Together these used 15 vCPU-minutes."]}}